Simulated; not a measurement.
{"formula": "Cu2ZrF8", "space_group": "I222", "property": "relaxed structure and formation energy", "method": {"name": "r²SCAN", "program": "dft", "known_error": "On oxides and halides in our tests, it missed measured formation enthalpies by 0.07 eV per atom and volumes by 1% on average. Its competing phases and elements may have used any of our builds. Put on one zero, their energies agreed within 0.13 meV per atom in nine of ten, but about one magnetic run in fifty ended in another state."}, "notes": ["A learned potential took the relaxation's first steps, and DFT finished it. No distortion of lower symmetry was looked for, except any that an order of spins or orbitals brings, so the crystal may be unstable against one.", "The hull is built from a list of measured and predicted phases of these elements, in the same method. Most of those were relaxed by a learned potential and then loosely by DFT, which in a few left the potential's cell as it was.", "In our tests the cohesive energies of 22 transition metals missed by 0.4 eV per atom on average, and a compound carries its elements' errors in proportion.", "A label such as F1 counts that element's sites, in the structure's order.", "The formation energy is relative to fcc Cu, ω-Zr (lower in r²SCAN than its usual form) and F₂ molecules.", "Our list of phases has no other structure of this formula, so none was compared.", "Its gap is called direct or indirect in the zone of the magnetic cell, which is twice as large as the crystal's primitive cell and folds its bands.", "r²SCAN can choose the wrong magnetic order, or give one to a crystal that really has none."], "caution": "Some of these results are doubtful; see the notes after them.", "values": {"formation_energy_eV_per_atom": -2.801, "energy_above_hull_meV_per_atom": 38, "cohesive_energy_eV_per_atom": 4.67, "band_gap_eV": 2.09, "gap_is_direct": false, "least_direct_gap_eV": 2.12, "density_g_per_cm3": 4.44, "volume_Å3_per_atom": 12.6, "magnetic_order": "antiferromagnetic", "kind_of_order_is_decided_in_this_method": true, "net_moment_μB_per_formula_unit": 0.0, "dimensions_of_bonding": 3, "is_polar": false, "nearest_neighbours_Å": {"Cu–F": 1.89, "Zr–F": 2.12}, "neighbours": {"Cu": "6 F (2 at 1.89, 2 at 1.90 and 2 at 2.60 Å) [CuF₄ square, angles 88 to 94°; 2 more F at 2.88 Å]", "Zr": "8 F at 2.12 Å [ZrF₈ triangular dodecahedron]", "F1": "1 Cu at 1.89 Å and 1 Zr at 2.12 Å (Cu–F–Zr 125°)", "F2": "2 Cu at 1.90 and 2.60 Å and 1 Zr at 2.12 Å"}, "shortest_distances_of_other_pairs_Å": {"Cu–Zr": 3.55, "Cu–Cu": 3.76}, "lowest_mixture_of_other_formulas": [{"formula": "CuF2", "space_group": "P2_1/c", "share_of_atoms": 0.545, "formation_energy_eV_per_atom": -1.833, "structure_is_from": "the Materials Project"}, {"formula": "ZrF4", "space_group": "P2_1/c", "share_of_atoms": 0.455, "formation_energy_eV_per_atom": -4.045, "structure_is_from": "the Materials Project"}], "energy_above_that_mixture_meV_per_atom": 38}, "structure": {"cell": {"a": 5.18, "b": 5.412, "c": 9.886}, "sites": [["Cu", "4i", 0, 0, 0.268], ["Zr", "2b", 0.5, 0, 0], ["F", "8k", 0.1699, 0.1974, 0.6022], ["F", "8k", 0.2202, 0.1417, 0.8642]], "relaxed_in": "r²SCAN", "before_relaxation": {"source": "a calculated one from the Alexandria database", "space_group": "I222", "cell": {"a": 5.263, "b": 5.517, "c": 9.999}, "sites": [["Cu", "4i", 0, 0, 0.2668], ["Zr", "2b", 0.5, 0, 0], ["F", "8k", 0.1677, 0.1985, 0.6036], ["F", "8k", 0.2187, 0.1408, 0.8662]]}}, "notes_on_the_results": {"notes": ["Through its 6 F, Cu shares edges with 2 Zr, and corners with 4 Cu (Cu–F–Cu 113°) and 2 Zr. Through its 8 F, Zr shares edges with 4 Cu, and corners with 4 Cu.", "Without a U, the gap in r²SCAN of a compound with moments on an open d shell can be several times too narrow."]}, "run_times": {"relaxation_and_ground_state": ["The learned potential PET-MAD, first guess at the structure, which DFT may not use (11 atoms): 18 s on 4 vCPUs (AMD EPYC).", "r²SCAN single point, 10 runs: from 6 s (11 atoms, 72 k-points, light settings) to 28 s (11 atoms, 300 k-points, spin-polarised) on 4 vCPUs (AMD EPYC), summing to 2.7 min.", "r²SCAN single point, 7 runs (22 atoms, spin-polarised): from 8 s (64 k-points, light settings) to 24 s (150 k-points) on 16 vCPUs (AMD EPYC), summing to 94 s.", "r²SCAN relaxation (11 atoms, 72 k-points, spin-polarised, 7 steps): 29 s on 4 vCPUs (AMD EPYC).", "r²SCAN single point with band energies, 2 runs (22 atoms, 150 k-points, spin-polarised): 22 s (bands at 14 k-points) and 49 s (bands at 73 k-points) on 16 vCPUs (AMD EPYC).", "Together these used 58 vCPU-minutes."]}}